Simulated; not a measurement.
{"formula": "Sr2GaSbS5", "space_group": "Cmc2_1", "property": "relaxed structure and formation energy", "method": {"name": "r²SCAN", "program": "dft", "known_error": "On compounds other than oxides and halides in our tests, it missed measured formation enthalpies by 0.06 eV per atom and volumes by 1.6% on average. Its competing phases and elements may have used any of our builds. Put on one zero, their energies agreed within 0.13 meV per atom in nine of ten, but about one magnetic run in fifty ended in another state."}, "notes": ["The values with spin–orbit coupling rest on a further run, with no atom moved. All the others leave it out.", "The hull is built from a list of measured and predicted phases of these elements, in the same method. Most of those were relaxed by a learned potential and then loosely by DFT, which in a few left the potential's cell as it was.", "A label such as Sr1 counts that element's sites, in the structure's order.", "Our list of phases has no other structure of this formula, so none was compared.", "The gap in r²SCAN is typically 20 to 30% too narrow, by our tests."], "values": {"formation_energy_eV_per_atom": -1.431, "energy_above_hull_meV_per_atom": 31, "cohesive_energy_eV_per_atom": 4.07, "band_gap_eV": 1.59, "gap_is_direct": false, "least_direct_gap_eV": 1.86, "density_g_per_cm3": 4.02, "volume_Å3_per_atom": 24.21, "magnetic_order": "none", "formation_energy_with_spin_orbit_eV_per_atom": -1.428, "band_gap_with_spin_orbit_eV": 1.57, "least_direct_gap_with_spin_orbit_eV": 1.84, "dimensions_of_bonding": 3, "is_polar": true, "nearest_neighbours_Å": {"Ga–S": 2.24, "Sb–S": 2.46, "Sr–S": 3.01}, "neighbours": {"Sr1 and Sr2": "8 S at 3.01 to 3.53 Å", "Ga": "4 S (1 at 2.24, 1 at 2.30 and 2 at 2.35 Å) [GaS₄ tetrahedron, angles 103 to 114°]", "Sb": "6 S (5 at 2.46 to 2.87 and 1 at 3.30 Å)", "S1": "2 Ga at 2.35 Å (114° apart), 2 Sr at 3.15 and 3.35 Å and 1 Sb at 3.30 Å", "S2": "2 Sb at 2.70 Å (94° apart) and 3 Sr (1 at 3.04 and 2 at 3.11 Å)", "S3": "1 Ga at 2.30 Å, 2 Sb at 2.87 Å and 3 Sr (2 at 3.30 and 1 at 3.53 Å)", "S4": "1 Sb at 2.46 Å and 4 Sr (2 at 3.04 and 2 at 3.06 Å)", "S5": "1 Ga at 2.24 Å and 4 Sr (2 at 3.01 and 2 at 3.06 Å)"}, "shortest_distances_of_other_pairs_Å": {"Ga–Sb": 3.67, "Sr–Ga": 3.73, "Sr–Sb": 3.91, "Sr–Sr": 3.95, "Ga–Ga": 3.95, "Sb–Sb": 3.95}, "lowest_mixture_of_other_formulas": [{"formula": "Sr2Sb2S5", "space_group": "P2_1/c", "share_of_atoms": 0.5, "formation_energy_eV_per_atom": -1.305, "structure_is_by_analogy": true}, {"formula": "SrGa2S4", "space_group": "Fddd", "share_of_atoms": 0.389, "formation_energy_eV_per_atom": -1.379, "structure_is_from": "the Materials Project"}, {"formula": "SrS", "space_group": "Fm-3m", "share_of_atoms": 0.111, "formation_energy_eV_per_atom": -2.464, "structure_is_from": "the Materials Project"}], "energy_above_that_mixture_meV_per_atom": 31}, "structure": {"cell": {"a": 3.949, "b": 17.59, "c": 12.548}, "sites": [["Sr", "4a", 0, 0.1132, 0], ["Sr", "4a", 0, 0.1268, 0.3528], ["Ga", "4a", 0, 0.452, 0.2653], ["Sb", "4a", 0, 0.202, 0.6461], ["S", "4a", 0, 0.0153, 0.6749], ["S", "4a", 0, 0.2858, 0.0006], ["S", "4a", 0, 0.3249, 0.3078], ["S", "4a", 0, 0.3405, 0.6745], ["S", "4a", 0, 0.4917, 0.9253]], "relaxed_in": "r²SCAN", "before_relaxation": {"source": "a calculated one from the Alexandria database", "space_group": "Cmc2_1", "cell": {"a": 3.971, "b": 17.69, "c": 12.584}, "sites": [["Sr", "4a", 0, 0.1135, 0], ["Sr", "4a", 0, 0.1263, 0.354], ["Ga", "4a", 0, 0.4488, 0.2601], ["Sb", "4a", 0, 0.2044, 0.6489], ["S", "4a", 0, 0.0238, 0.6648], ["S", "4a", 0, 0.2865, 0.0022], ["S", "4a", 0, 0.3219, 0.309], ["S", "4a", 0, 0.3452, 0.6748], ["S", "4a", 0, 0.4932, 0.9196]]}}, "notes_on_the_results": {"notes": ["DFT reaches this structure both by itself and after a learned potential has taken the relaxation's first steps. No distortion of lower symmetry was looked for, except any that an order of spins or orbitals brings, so the crystal may be unstable against one.", "Through its 8 S, Sr1 shares faces with 3 Sr, edges with 3 Sr, 2 Ga and 3 Sb, and corners with 4 Sr, 2 Ga and 3 Sb. Through its 8 S, Sr2 shares faces with 3 Sr, edges with 3 Sr, 2 Ga and 3 Sb, and corners with 4 Sr, 1 Ga and 3 Sb. Through its 4 S, Ga shares edges with 4 Sr and 2 Sb, and corners with 3 Sr and 2 Ga (Ga–S–Ga 114°). Through its 6 S, Sb shares edges with 6 Sr, 2 Ga and 2 Sb, and corners with 6 Sr.", "The formation energy is relative to fcc Sr (ferromagnetic in r²SCAN, unlike the real metal; the moments lower that metal by about 8 meV per Sr atom), α-Ga, rhombohedral Sb and orthorhombic S₈.", "No moments survive from a start with parallel spins.", "The band gap is indirect, from a point near k = (0.22, 0.97, 0.04) to Γ. The least direct gap lies at Γ. Here k is in the reciprocal axes of the conventional cell."]}, "run_times": {"relaxation_and_ground_state": ["The learned potential PET-MAD, first guess at the structure, which DFT may not use (18 atoms): 18 s on 4 vCPUs (AMD EPYC).", "r²SCAN single point, 4 runs (18 atoms): from 19 s (20 k-points) to 43 s (120 k-points) on 4 vCPUs (AMD EPYC), summing to 2.3 min.", "r²SCAN relaxation, 2 runs (18 atoms): 51 s (20 k-points, 7 steps) and 60 s (24 k-points, 6 steps) on 4 vCPUs (AMD EPYC).", "r²SCAN single point with band energies, 2 runs (18 atoms, 24 k-points): 15 s (bands at 30 k-points) and 20 s (bands at 49 k-points) on 16 vCPUs (AMD EPYC).", "r²SCAN single point with band energies (18 atoms, 24 k-points, bands at 17 k-points): 36 s on 4 vCPUs (AMD EPYC).", "r²SCAN+SOC single point with band energies (18 atoms, 20 k-points, bands at 11 k-points): 38 s on 16 vCPUs (AMD EPYC).", "Together these used 40 vCPU-minutes."]}}